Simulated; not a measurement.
{"formula": "Cr3Rh", "space_group": "Pm-3n", "property": "phonon spectrum", "method": {"name": "harmonic phonons by finite displacements in r²SCAN", "program": "The DFT code for the forces and phonopy 4.13 for the interpolation, with our own scripts for the force constants and sums", "known_error": "In our tests on crystals that r²SCAN makes magnetic metals, the highest optical frequency at Γ, without any longitudinal shift, was typically 4% from the measured one and at worst 19% (12 crystals), but it gave a stable ferromagnet (hcp Co) a large imaginary mode in two programs."}, "notes": ["The force constants are from frozen waves at 6 distinct wavevectors, on a superlattice that is at least 13 Å across.", "Its magnetic state has less symmetry than its space group, as has any distortion that comes with it, which can split modes, and where it makes two kinds of one named point, the softer is listed.", "The electrons are smeared by 0.15 eV, which weakens any anomaly that comes from the Fermi surface.", "The sums over the modes are given whether or not the crystal survives to each temperature, and leave out anharmonicity, thermal expansion, the electrons' part and the spins' part.", "The k-points can move a metal's low modes far: in our tests a denser mesh raised one by half in one metal, and made a large imaginary one real in another.", "An instability that the Fermi surface causes between the calculated wavevectors could be missed, as could a weak one to a uniform strain.", "The Debye temperature is that of a Debye spectrum with the same mean frequency, and can lie far from the usual one, which rests on the sound waves.", "The dispersion's lines are in the reciprocal axes of the conventional cell, and run from Γ up to the wave that doubles the primitive cell. A point with * is interpolated, which is least sure for the lowest branches, and can make a real mode imaginary. The moments make some equivalent directions unlike. Each line is only one of those, and its indices don't say which.", "The remaining notes are on the crystal's structure and ground state.", "r²SCAN puts the magnetic metals Cr, Fe and Co too low in energy beside many of their compounds, so one that has been made can seem unstable, most of all where that element is among its competing phases.", "r²SCAN can give a metal moments that are too large, or that the real one lacks, and can choose the wrong order."], "caution": "The crystal's structure or ground state is in some doubt; see the notes after the results.", "values": {"has_imaginary_modes": false, "highest_frequency_cm-1": 277, "optical_frequencies_at_gamma_cm-1": [124, 124, 125, 139, 162, 162, 180, 198, 198, 199, 199, 210, 222, 222, 240, 240, 240, 241, 251, 275, 275], "frequencies_at_zone_boundary_cm-1": {"X": [88, 88, 102, 102, 137, 137, 152, 152, 168, 168, 191, 191, 199, 199, 209, 209, 225, 225, 226, 226, 255, 255, 274, 274], "M": [102, 120, 123, 128, 129, 149, 152, 160, 160, 165, 174, 178, 184, 211, 221, 230, 235, 235, 236, 238, 240, 243, 244, 277], "R": [127, 127, 127, 127, 133, 133, 185, 185, 190, 190, 190, 190, 191, 191, 191, 191, 238, 238, 246, 246, 246, 246, 261, 261]}, "dispersion_cm-1": {"(ζ, 0, 0)": {"ζ = 0": [0, 0, 0, 124, 124, 125, 139, 162, 162, 180, 198, 198, 199, 199, 210, 222, 222, 240, 240, 240, 241, 251, 275, 275], "ζ = 1/8*": [26, 27, 48, 122, 125, 126, 143, 159, 167, 179, 192, 196, 198, 203, 206, 219, 222, 235, 237, 243, 247, 252, 274, 275], "ζ = 1/4*": [50, 53, 92, 117, 124, 129, 153, 154, 174, 179, 187, 190, 194, 200, 204, 216, 223, 229, 231, 248, 250, 252, 273, 275], "ζ = 3/8*": [71, 77, 106, 117, 125, 133, 150, 162, 166, 170, 189, 191, 194, 205, 206, 214, 214, 224, 227, 242, 252, 255, 273, 274], "ζ = 1/2": [88, 88, 102, 102, 137, 137, 152, 152, 168, 168, 191, 191, 199, 199, 209, 209, 225, 225, 226, 226, 255, 255, 274, 274]}, "(ζ, ζ, 0)": {"ζ = 0": [0, 0, 0, 124, 124, 125, 139, 162, 162, 180, 198, 198, 199, 199, 210, 222, 222, 240, 240, 240, 241, 251, 275, 275], "ζ = 1/8*": [32, 45, 62, 123, 124, 127, 150, 161, 167, 180, 188, 190, 199, 199, 205, 220, 225, 228, 239, 242, 249, 252, 275, 275], "ζ = 1/4*": [63, 85, 113, 122, 127, 133, 157, 169, 170, 180, 183, 184, 187, 190, 196, 216, 222, 233, 238, 243, 252, 252, 271, 276], "ζ = 3/8*": [90, 114, 123, 125, 134, 144, 151, 162, 167, 171, 176, 177, 187, 205, 206, 214, 228, 236, 240, 240, 246, 249, 259, 277], "ζ = 1/2": [102, 120, 123, 128, 129, 149, 152, 160, 160, 165, 174, 178, 184, 211, 221, 230, 235, 235, 236, 238, 240, 243, 244, 277]}, "(ζ, ζ, ζ)": {"ζ = 0": [0, 0, 0, 124, 124, 125, 139, 162, 162, 180, 198, 198, 199, 199, 210, 222, 222, 240, 240, 240, 241, 251, 275, 275], "ζ = 1/8*": [50, 52, 72, 122, 126, 128, 154, 165, 165, 179, 185, 189, 197, 200, 201, 216, 224, 231, 241, 243, 248, 253, 274, 275], "ζ = 1/4": [94, 98, 120, 124, 134, 136, 162, 168, 174, 177, 183, 185, 189, 192, 196, 212, 214, 238, 239, 246, 248, 257, 269, 272], "ζ = 3/8*": [118, 121, 129, 130, 133, 135, 164, 173, 175, 177, 184, 193, 202, 202, 205, 207, 219, 229, 232, 251, 252, 256, 263, 263], "ζ = 1/2": [127, 127, 127, 127, 133, 133, 185, 185, 190, 190, 190, 190, 191, 191, 191, 191, 238, 238, 246, 246, 246, 246, 261, 261]}}, "density_of_states": {"bin_width_cm-1": 20, "percent_of_modes": [0, 0, 1, 1, 3, 7, 12, 6, 13, 14, 11, 11, 13, 7]}, "mean_frequency_cm-1": 188, "mean_frequency_by_element_cm-1": {"Cr": 199, "Rh": 153}, "debye_temperature_of_the_mean_frequency_K": 360, "widest_gap_cm-1": 0, "zero_point_energy_meV_per_atom": 34.9, "vibrational_free_energy_meV_per_atom": {"50 K": 35, "100 K": 32, "200 K": 17, "298 K": -8, "600 K": -130, "1000 K": -350}, "vibrational_entropy_J_per_K_mol_atoms": {"50 K": 1.6, "100 K": 8.0, "200 K": 20.6, "298 K": 29.5, "600 K": 46.3, "1000 K": 58.9}, "isochoric_heat_capacity_J_per_K_mol_atoms": {"50 K": 4.6, "100 K": 14.1, "200 K": 21.3, "298 K": 23.2, "600 K": 24.5, "1000 K": 24.8}, "isochoric_specific_heat_at_298_K_J_per_g_K": 0.358, "mean_on_site_force_constant_N_per_m": {"Cr": 129, "Rh": 158}, "rms_displacement_along_one_axis_at_298_K_Å": {"Cr": 0.071, "Rh": 0.067}, "rms_displacement_along_one_axis_at_0_K_Å": {"Cr": 0.042, "Rh": 0.035}}, "measured": ["Measured: Debye temperature 460 K (β A15)."], "structure": {"cell": {"a": 4.747}, "sites": [["Cr", "6c", 0.25, 0, 0.5], ["Rh", "2a", 0, 0, 0]], "relaxed_in": "r²SCAN", "starting_structure": "a calculated one from the Materials Project"}, "ground_state": {"method": "r²SCAN", "program": "dft", "energy_above_hull_meV_per_atom": 142, "magnetic_order": "antiferromagnetic"}, "notes_on_the_results": {"notes": ["The zone's boundary is listed only where a wave doubles the cell. The softest mode there has 51% of its kinetic energy on Cr and 49% on Rh, and moves the atoms mostly across the wavevector. Rh moves furthest.", "The spectrum has no gap wider than 6 cm⁻¹.", "The forces are those of its calculated antiferromagnetic order at 0 K.", "The remaining notes are on the crystal's structure and ground state.", "In its magnetic order, a distortion strains the crystal by up to 1.1%, which is averaged out in the structure that is given."]}, "run_times": {"this_property": ["r²SCAN single point, 31 runs (spin-polarised): from 20 s (8 atoms, 1,024 k-points) to 9.5 min (32 atoms, 256 k-points) on 16 vCPUs, summing to 98 min.", "phonopy, phonon spectrum and thermal properties from given force constants (8 atoms): 2 s on 4 vCPUs (AMD EPYC).", "phonopy, phonon density of states from given force constants (8 atoms): 2 s on 4 vCPUs (AMD EPYC).", "phonopy, phonon dispersion from given force constants (8 atoms): 2 s on 4 vCPUs (AMD EPYC).", "Together these used 26 vCPU-hours."]}}